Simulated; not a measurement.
{"material": "ZnO with Mg on 25% of the cation sites, with the dopants in quasi-random arrangement 4, stress-free", "series": ["ZnO with 12 Mg on cation sites, in a cell of 48 formula units, stress-free: the dopants' arrangement changes", "ZnO with n Mg on cation sites, in a cell of 48 formula units, with the dopants in quasi-random arrangement 4, stress-free: the number n changes"], "method": "Plane-wave PAW DFT in our DFT code, with static nuclei, in a neutral periodic cell of 48 formula units, Zn36Mg12O48. Structures were searched with the learned potential PET-MAD, which also proposed the steps, and relaxed on r²SCAN+rVV10's forces at the k-point (¼, ¼, ¼). Values in r²SCAN, PBEsol and LDA are each relaxed again in that functional, on its own lattice, and HSE06's are single points on the r²SCAN+rVV10 structures. Energies, gaps and charges are taken on four k-points that include Γ, after a search for lower electronic states, which also tries spin in the main method, and in the others if the gap is narrow. A gap is between the last filled and the first empty level there, a defect's included. The smooth cutoff is centred at 570 eV, or 510 eV in HSE06. The cell's size and c/a are free, and it keeps its hexagonal shape. The cations are in one fixed quasi-random arrangement. Coordinations are Hoppe's effective ones, with their weighted bond lengths. The dopants' and vacancies' sites aren't searched again in the reversed state, so it can differ in energy. Uniform reversal is a climbing elastic band on which the columns of atoms along c are held in step. The atoms are otherwise free. A barrier is its top over the starting state. That top wasn't tested for a second unstable direction, so a lower way may lie beside it. The polarisation is half the charge that a reversal moves along c, by Berry phases. Those phases, and the images' and the reversed state's energies, are at (¼, ¼, ¼). The steepest slope is the field along c at which the band's own path would run downhill throughout. Nothing is relaxed in a field, so it only estimates the intrinsic coercive field. Real films switch by nuclei and moving walls, at lower fields. The free path holds no atoms, and its barrier depends on the cell's size. It was searched with PET-MAD, on which its way between the saddles rests. The other methods have only the saddle that is highest in the main one.", "known_errors": ["The checks against measurements give mean differences, for r²SCAN+rVV10 unless another method is named. Our marks were set beforehand. A value's is in brackets, and changes between compositions or stresses have to be within 50% of their size, with 80% going the right way.", "The polarisation, against the remanent one of AlScN, AlBN, AlYN, AlGdN, GaScN and ZnMgO films: 7% off on 15 values (mark 10%); the changes are 37% off; 6 of 6 go the right way. This met our marks.", "The steepest slope of a uniform reversal's energy against its polarisation, in stress-free cells, against alloy films' coercive fields: 4.0 times as large on 9 values (mark 50%). This missed our marks. In clamped AlScN it's 6 times. Films switch by nuclei and moving walls.", "That slope's relative changes, against those of coercive fields: the changes are 39% off; 12 of 14 go the right way. This met our marks.", "Barriers have no measured values. Other dopants weren't checked, nor the effects of vacancies.", "VASP's r²SCAN+rVV10 differs by 1% on 6 barriers (of 228 meV per formula unit on average).", "In undoped crystals, on 24 barriers (of 409 meV per formula unit on average), the differences from the RPA are 3% for r²SCAN+rVV10, 4% for r²SCAN, 8% for PBEsol, 4% for LDA and 2% for HSE06.", "The free path is searched twice, the second time harder, and the lower sound one is kept. ", "Our DFT code warns that the Berry phases' mesh is coarse, but 2×2×4 k-points changed 7 polarisations by 0.2% at most.", "Another quasi-random arrangement of the dopants changed 12 uniform barriers by 4% on average, and 19 meV per formula unit at most."], "starting_state": {"r²SCAN+rVV10": {"a_A": 3.235, "c_A": 5.169, "c_over_a": 1.598, "mean_u": 0.3821, "least_and_most_buckling_of_a_column_A": [0.61, 0.62], "volume_per_cation_site_A3": 23.42, "by_element": {"Zn": {"coordination": 4.0, "bond_A": 1.97, "bader_charge_e": 1.28}, "Mg": {"coordination": 4.0, "bond_A": 1.96, "bader_charge_e": 1.74}, "O": {"coordination": 4.0, "bond_A": 1.967, "bader_charge_e": -1.39}}}, "gap_eV": {"r²SCAN+rVV10": 1.82, "HSE06": 3.14}}, "uniform_reversal": {"by the layered hexagonal structure": {"motion": "Each buckled layer flattens, and buckles the other way.", "barrier_meV_per_formula_unit": {"r²SCAN+rVV10": 63.9, "r²SCAN": 73.6, "PBEsol": 74.3, "LDA": 72.2, "HSE06": 84.5}, "polarisation_uC_per_cm2": {"r²SCAN+rVV10": 83.3, "r²SCAN": 82.9, "PBEsol": 83.4, "LDA": 85.8}, "steepest_slope_as_a_field_there_and_back_MV_per_cm": {"r²SCAN+rVV10": [13.5, 13.4], "r²SCAN": [14.7, 14.6], "PBEsol": [14.3, 14.2], "LDA": [14.6, 14.5]}, "reversed_state's_energy_meV_per_formula_unit": {"r²SCAN+rVV10": 0.2, "r²SCAN": 0.2, "PBEsol": 0.3, "LDA": 0.3}, "r²SCAN+rVV10": {"anions'_mean_travel_against_the_cations_A": 1.219, "effective_charge_of_an_anion_over_that_travel_e": -2.0, "images": {"charge_switched_uC_per_cm2": [0.0, 6.5, 14.3, 24.5, 38.5, 57.0, 82.8, 109.5, 127.9, 142.0, 152.3, 160.2, 166.6], "energy_meV_per_formula_unit": [0.0, 6.1, 21.0, 39.8, 56.7, 64.0, 59.9, 64.1, 56.9, 40.0, 21.2, 6.3, 0.2], "largest_force_left_eV_per_A": 0.04}}, "top": {"r²SCAN+rVV10": {"a_A": 3.4, "c_A": 4.491, "c_over_a": 1.321, "mean_u": 0.5329, "least_and_most_buckling_of_a_column_A": [-0.15, -0.15], "volume_per_cation_site_A3": 22.48, "by_element": {"Zn": {"coordination": 4.2, "bond_A": 2.004, "bader_charge_e": 1.3}, "Mg": {"coordination": 4.5, "bond_A": 2.013, "bader_charge_e": 1.74}, "O": {"coordination": 4.3, "bond_A": 2.007, "bader_charge_e": -1.41}}}, "gap_eV": {"r²SCAN+rVV10": 1.92, "HSE06": 3.19}}}}, "lowest_free_path_found": {"search": "PET-MAD relaxed 10 paths, towards 1 reversed state. The one that was kept, by its r²SCAN+rVV10 top, began as the route by the layered hexagonal structure, taken by single columns. It has 20 high summits in PET-MAD, of which r²SCAN+rVV10 refined 1.", "barrier_meV_per_formula_unit": {"r²SCAN+rVV10": 60.5, "r²SCAN": 56.0, "PBEsol": 54.4, "LDA": 61.0, "HSE06": 50.4}, "r²SCAN+rVV10": {"barrier_eV_per_cell": 2.9, "barrier_over_the_lowest_uniform_one": 0.95, "columns_at_the_top": {"under a fifth of the way": 15, "on their way": 1, "over four fifths of the way": 8}}, "top": {"r²SCAN+rVV10": {"a_A": 3.258, "c_A": 5.199, "c_over_a": 1.596, "mean_u": 0.4642, "least_and_most_buckling_of_a_column_A": [-0.63, 0.63], "volume_per_cation_site_A3": 23.89, "by_element": {"Zn": {"coordination": 3.9, "bond_A": 1.966, "bader_charge_e": 1.28}, "Mg": {"coordination": 4.0, "bond_A": 1.957, "bader_charge_e": 1.74}, "O": {"coordination": 3.9, "bond_A": 1.964, "bader_charge_e": -1.4}}}, "gap_eV": {"r²SCAN+rVV10": 1.82, "HSE06": 3.15}}}, "changes": {"from": "ZnO with Mg on 25% of the cation sites, stress-free", "the barrier to uniform reversal by the layered hexagonal structure, in meV per formula unit": {"r²SCAN+rVV10": 0.0, "r²SCAN": 0.1, "PBEsol": 0.1, "LDA": 0.1, "HSE06": 0.1, "methods_agree_on_the_sign": "too close to tell"}, "the barrier on the lowest free path found, in meV per formula unit": {"r²SCAN+rVV10": -1.3, "r²SCAN": -1.7, "PBEsol": -1.6, "LDA": -1.5, "HSE06": -2.6, "methods_agree_on_the_sign": "too close to tell"}, "the polarisation that reverses by the layered hexagonal structure, in μC/cm²": {"r²SCAN+rVV10": 0.0, "r²SCAN": 0.0, "PBEsol": 0.0, "LDA": -0.1, "methods_agree_on_the_sign": "too close to tell"}}, "r²SCAN+rVV10_structure_at_the_top_by_the_layered_hexagonal_structure": {"cell_A": [[10.2, 0.0, 0.0], [0.0, 11.778, 0.0], [0.0, 0.0, 8.982]], "fractional_positions": {"Zn": "0.9984 0.9989 0.9634; 0.1666 0.2504 0.9535; 0.0027 0.1676 0.2121; 0.1649 0.4147 0.2123; 0.0014 0.0005 0.4613; 0.9981 0.1659 0.7126; 0.1683 0.4196 0.7121; 0.9997 0.4985 0.9631; 0.1663 0.7505 0.9598; 0.9999 0.6671 0.2106; 0.1647 0.9165 0.2105; 0.0008 0.5000 0.4620; 0.1668 0.7500 0.4653; 0.9995 0.6668 0.7145; 0.1680 0.9180 0.7143; 0.3294 0.1686 0.2103; 0.5017 0.4169 0.2097; 0.3318 0.0010 0.4549; 0.4992 0.2502 0.4559; 0.3369 0.1655 0.7137; 0.4962 0.4152 0.7142; 0.5024 0.7518 0.9636; 0.3335 0.6700 0.2100; 0.3328 0.5002 0.4552; 0.4982 0.7494 0.4610; 0.3339 0.6658 0.7147; 0.4973 0.9164 0.7075; 0.6669 0.9976 0.9561; 0.8344 0.2496 0.9636; 0.8335 0.4158 0.2118; 0.8342 0.2500 0.4607; 0.8355 0.4155 0.7125; 0.8311 0.7502 0.9656; 0.8352 0.7489 0.4594; 0.6666 0.6678 0.7069; 0.8344 0.9150 0.7072", "Mg": "0.1671 0.2502 0.4718; 0.3331 0.0000 0.9696; 0.4984 0.2513 0.9681; 0.3335 0.5007 0.9696; 0.5025 0.9170 0.2171; 0.6685 0.1639 0.2102; 0.6665 0.0010 0.4678; 0.6660 0.1685 0.7142; 0.6664 0.5006 0.9583; 0.6667 0.6657 0.2174; 0.8328 0.9174 0.2179; 0.6663 0.4973 0.4662", "O": "0.0005 0.0011 0.2280; 0.1663 0.2506 0.2425; 0.9990 0.1661 0.4805; 0.1682 0.4186 0.4786; 0.9986 0.9989 0.7297; 0.1675 0.2502 0.7158; 0.0023 0.1667 0.9771; 0.1660 0.4147 0.9788; 0.9998 0.5003 0.2280; 0.1661 0.7504 0.2322; 0.0001 0.6662 0.4815; 0.1682 0.9178 0.4805; 0.0005 0.5001 0.7298; 0.1669 0.7506 0.7257; 0.9999 0.6665 0.9765; 0.1652 0.9161 0.9773; 0.3328 0.0004 0.2179; 0.5009 0.2487 0.2180; 0.3358 0.1654 0.4791; 0.4972 0.4157 0.4785; 0.3349 0.9996 0.7397; 0.5004 0.2501 0.7389; 0.3303 0.1680 0.9778; 0.5017 0.4181 0.9782; 0.3328 0.5009 0.2178; 0.5000 0.7499 0.2297; 0.3333 0.6648 0.4807; 0.4972 0.9171 0.4708; 0.3334 0.5007 0.7400; 0.5014 0.7509 0.7276; 0.3337 0.6693 0.9769; 0.5023 0.9177 0.9867; 0.6673 0.0007 0.2410; 0.8339 0.2490 0.2261; 0.6654 0.1693 0.4809; 0.8346 0.4161 0.4797; 0.6665 0.9994 0.7158; 0.8330 0.2497 0.7311; 0.6666 0.1639 0.9767; 0.8318 0.4168 0.9775; 0.6674 0.4986 0.2337; 0.8340 0.7497 0.2273; 0.6668 0.6657 0.4706; 0.8346 0.9157 0.4715; 0.6661 0.5007 0.7241; 0.8317 0.7502 0.7307; 0.6662 0.6653 0.9869; 0.8316 0.9171 0.9866"}}, "run_times": ["one route's r²SCAN+rVV10 relaxations and elastic bands in our DFT code, with starts and steps from PET-MAD (96 atoms): 553 s on 8 vCPUs (AMD EPYC 9755).", "a search for paths with PET-MAD, and its r²SCAN+rVV10 saddles in our DFT code, 2 runs (96 atoms): 2,099 to 4,362 s each on 16 vCPUs (AMD EPYC 9755, Intel Xeon 6975P-C).", "r²SCAN+rVV10 single points in our DFT code, with a search for lower electronic states and Bader charges (96 atoms): 691 s on 8 vCPUs (AMD EPYC 9755).", "the phases, bands and saddle relaxed again in r²SCAN, in our DFT code, with steps from PET-MAD (96 atoms): 842 s on 8 vCPUs (Intel Xeon Platinum 8488C).", "r²SCAN single points in our DFT code, with a search for lower electronic states (96 atoms): 137 s on 8 vCPUs (AMD EPYC 9755).", "the phases, bands and saddle relaxed again in PBEsol, in our DFT code, with steps from PET-MAD (96 atoms): 443 s on 8 vCPUs (AMD EPYC 9755).", "PBEsol single points in our DFT code, with a search for lower electronic states (96 atoms): 134 s on 8 vCPUs (AMD EPYC 9755).", "the phases, bands and saddle relaxed again in LDA, in our DFT code, with steps from PET-MAD (96 atoms): 436 s on 8 vCPUs (Intel Xeon 6975P-C).", "LDA single points in our DFT code, with a search for lower electronic states (96 atoms): 93 s on 8 vCPUs (AMD EPYC 9755).", "HSE06 single points in our DFT code, with a search for lower electronic states (96 atoms): 40 s on one H100.", "r²SCAN+rVV10 single points in our DFT code, with a search for lower electronic states and Berry phases (96 atoms): 203 s on 8 vCPUs (AMD EPYC 9755).", "r²SCAN single points in our DFT code, with a search for lower electronic states and Berry phases (96 atoms): 184 s on 8 vCPUs (AMD EPYC 9755).", "PBEsol single points in our DFT code, with a search for lower electronic states and Berry phases (96 atoms): 170 s on 8 vCPUs (AMD EPYC 9755).", "LDA single points in our DFT code, with a search for lower electronic states and Berry phases (96 atoms): 145 s on 8 vCPUs (AMD EPYC 9755)."]}